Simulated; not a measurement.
{"series": "Responses to fields and strains: ZrO2 with 2 Sc on cation sites and 1 anion vacancy, in a cell of 32 formula units, as a (001) film", "what_changes": "the strain", "about": "These values are gathered from the members' own records, and the series may have further members that aren't given here. A pair of members is compared in the methods that have both. The methods disagree on it if two put it in opposite orders, each by more than any stated margin, and it's otherwise too close to tell if one is within that margin. Signs are counted likewise. A percentage is null where the mean size is within the margin. Agreement between methods doesn't show that they're right.", "quantities": [{"quantity": "the polar phase's static permittivity normal to the film", "methods_and_checks": ["DFT, for one domain at 0 K, from structures that the learned potential PET-MAD proposed. Each functional has its own relaxations. Against measurements, the static permittivity of stress-free cells in r²SCAN+rVV10 had errors of −31 to +145% (8 values) in HfO2 and its alloys and −11 to +27% (6 values) in ZrO2 and its alloys."], "members": [{"member": "-3%", "r²SCAN+rVV10": 27.2, "r²SCAN": 27.4, "PBEsol": 28.0, "LDA": 27.9}, {"member": "-2%", "r²SCAN+rVV10": 26.9, "r²SCAN": 27.4, "PBEsol": 27.8, "LDA": 27.0}, {"member": "-1%", "r²SCAN+rVV10": 27.0, "r²SCAN": 27.6, "PBEsol": 27.8, "LDA": 26.5}, {"member": "0%", "r²SCAN+rVV10": 27.3, "r²SCAN": 28.1, "PBEsol": 28.1, "LDA": 26.5}, {"member": "1%", "r²SCAN+rVV10": 28.0, "r²SCAN": 28.9, "PBEsol": 28.8, "LDA": 26.8}, {"member": "2%", "r²SCAN+rVV10": 29.0, "r²SCAN": 30.1, "PBEsol": 29.9, "LDA": 27.5}, {"member": "3%", "r²SCAN+rVV10": 30.3, "r²SCAN": 32.0, "PBEsol": 31.4, "LDA": 28.5}], "agreement": {"margin": 0.3, "all methods": {"on_each_member's_sign": {"agree": 7, "disagree": 0}, "on_each_pair's_order": {"agree": 10, "disagree": 4, "too_close_to_tell": 7}}, "r²SCAN against r²SCAN+rVV10": {"on_each_member's_sign": {"agree": 7, "disagree": 0}, "on_each_pair's_order": {"agree": 16, "disagree": 0, "too_close_to_tell": 5}, "mean_difference": 0.829, "mean_absolute_difference_as_percent_of_the_mean_size": 3.0, "mean_absolute_difference_in_changes_between_members_as_percent_of_their_mean_size": 40.0}, "PBEsol against r²SCAN+rVV10": {"on_each_member's_sign": {"agree": 7, "disagree": 0}, "on_each_pair's_order": {"agree": 15, "disagree": 0, "too_close_to_tell": 6}, "mean_difference": 0.871, "mean_absolute_difference_as_percent_of_the_mean_size": 3.1, "mean_absolute_difference_in_changes_between_members_as_percent_of_their_mean_size": 8.0}, "LDA against r²SCAN+rVV10": {"on_each_member's_sign": {"agree": 7, "disagree": 0}, "on_each_pair's_order": {"agree": 10, "disagree": 3, "too_close_to_tell": 8}, "mean_difference": -0.714, "mean_absolute_difference_as_percent_of_the_mean_size": 3.4, "mean_absolute_difference_in_changes_between_members_as_percent_of_their_mean_size": 76.0}}}, {"quantity": "the polar phase's e33, in C/m²", "methods_and_checks": ["DFT, for one domain at 0 K, from structures that the learned potential PET-MAD proposed. Each functional has its own relaxations. Signs are for an axis along the polarisation, as counted from the fluorite structure. This quantity wasn't checked against measurements in HfO2 or ZrO2."], "members": [{"member": "-3%", "r²SCAN+rVV10": -0.36, "r²SCAN": -0.13, "PBEsol": -0.3, "LDA": -0.56}, {"member": "-2%", "r²SCAN+rVV10": -0.76, "r²SCAN": -0.55, "PBEsol": -0.7, "LDA": -0.95}, {"member": "-1%", "r²SCAN+rVV10": -1.11, "r²SCAN": -0.91, "PBEsol": -1.04, "LDA": -1.28}, {"member": "0%", "r²SCAN+rVV10": -1.43, "r²SCAN": -1.26, "PBEsol": -1.36, "LDA": -1.57}, {"member": "1%", "r²SCAN+rVV10": -1.74, "r²SCAN": -1.6, "PBEsol": -1.67, "LDA": -1.84}, {"member": "2%", "r²SCAN+rVV10": -2.05, "r²SCAN": -1.95, "PBEsol": -1.99, "LDA": -2.12}, {"member": "3%", "r²SCAN+rVV10": -2.36, "r²SCAN": -2.39, "PBEsol": -2.34, "LDA": -2.41}], "agreement": {"margin": 0.015, "all methods": {"on_each_member's_sign": {"agree": 7, "disagree": 0}, "on_each_pair's_order": {"agree": 21, "disagree": 0}}, "r²SCAN against r²SCAN+rVV10": {"on_each_member's_sign": {"agree": 7, "disagree": 0}, "on_each_pair's_order": {"agree": 21, "disagree": 0}, "mean_difference": 0.146, "mean_absolute_difference_as_percent_of_the_mean_size": 11.0, "mean_absolute_difference_in_changes_between_members_as_percent_of_their_mean_size": 11.5}, "PBEsol against r²SCAN+rVV10": {"on_each_member's_sign": {"agree": 7, "disagree": 0}, "on_each_pair's_order": {"agree": 21, "disagree": 0}, "mean_difference": 0.0586, "mean_absolute_difference_as_percent_of_the_mean_size": 4.2, "mean_absolute_difference_in_changes_between_members_as_percent_of_their_mean_size": 2.0}, "LDA against r²SCAN+rVV10": {"on_each_member's_sign": {"agree": 7, "disagree": 0}, "on_each_pair's_order": {"agree": 21, "disagree": 0}, "mean_difference": -0.131, "mean_absolute_difference_as_percent_of_the_mean_size": 9.4, "mean_absolute_difference_in_changes_between_members_as_percent_of_their_mean_size": 8.3}}}, {"quantity": "the polar phase's d33 with its plane clamped, in pm/V", "methods_and_checks": ["DFT, for one domain at 0 K, from structures that the learned potential PET-MAD proposed. Each functional has its own relaxations. Signs are for an axis along the polarisation, as counted from the fluorite structure. This quantity wasn't checked against measurements in HfO2 or ZrO2."], "members": [{"member": "-3%", "r²SCAN+rVV10": -0.85, "r²SCAN": -0.31, "PBEsol": -0.72, "LDA": -1.27}, {"member": "-2%", "r²SCAN+rVV10": -1.85, "r²SCAN": -1.32, "PBEsol": -1.75, "LDA": -2.28}, {"member": "-1%", "r²SCAN+rVV10": -2.8, "r²SCAN": -2.3, "PBEsol": -2.71, "LDA": -3.22}, {"member": "0%", "r²SCAN+rVV10": -3.77, "r²SCAN": -3.31, "PBEsol": -3.71, "LDA": -4.14}, {"member": "1%", "r²SCAN+rVV10": -4.81, "r²SCAN": -4.4, "PBEsol": -4.78, "LDA": -5.12}, {"member": "2%", "r²SCAN+rVV10": -5.94, "r²SCAN": -5.64, "PBEsol": -5.99, "LDA": -6.22}, {"member": "3%", "note": "Its own record lists a doubt. The polar phase's softest strain has a modulus of 42 GPa in r²SCAN+rVV10, 25 GPa in r²SCAN, 39 GPa in PBEsol and 57 GPa in LDA, so the constants d that involve it are uncertain.", "r²SCAN+rVV10": -7.26, "r²SCAN": -7.43, "PBEsol": -7.48, "LDA": -7.47}], "agreement": {"margin": 0.05, "all methods": {"on_each_member's_sign": {"agree": 7, "disagree": 0}, "on_each_pair's_order": {"agree": 21, "disagree": 0}}, "r²SCAN against r²SCAN+rVV10": {"on_each_member's_sign": {"agree": 7, "disagree": 0}, "on_each_pair's_order": {"agree": 21, "disagree": 0}, "mean_difference": 0.367, "mean_absolute_difference_as_percent_of_the_mean_size": 10.7, "mean_absolute_difference_in_changes_between_members_as_percent_of_their_mean_size": 9.1}, "PBEsol against r²SCAN+rVV10": {"on_each_member's_sign": {"agree": 7, "disagree": 0}, "on_each_pair's_order": {"agree": 21, "disagree": 0}, "mean_difference": 0.02, "mean_absolute_difference_as_percent_of_the_mean_size": 2.5, "mean_absolute_difference_in_changes_between_members_as_percent_of_their_mean_size": 4.8}, "LDA against r²SCAN+rVV10": {"on_each_member's_sign": {"agree": 7, "disagree": 0}, "on_each_pair's_order": {"agree": 21, "disagree": 0}, "mean_difference": -0.349, "mean_absolute_difference_as_percent_of_the_mean_size": 8.9, "mean_absolute_difference_in_changes_between_members_as_percent_of_their_mean_size": 3.6}}}, {"quantity": "the monoclinic phase's static permittivity normal to the film, with its long axis (when stress-free) along the film's normal and its twofold axis in the film's plane", "methods_and_checks": ["DFT, for one domain at 0 K, from structures that the learned potential PET-MAD proposed. Each functional has its own relaxations. Against measurements, the static permittivity of stress-free cells in r²SCAN+rVV10 had errors of −31 to +145% (8 values) in HfO2 and its alloys and −11 to +27% (6 values) in ZrO2 and its alloys."], "members": [{"member": "-3%", "r²SCAN+rVV10": 15.9, "r²SCAN": 16.1, "PBEsol": 16.4, "LDA": 15.7}, {"member": "-2%", "r²SCAN+rVV10": 16.0, "r²SCAN": 16.2, "PBEsol": 16.5, "LDA": 15.7}, {"member": "-1%", "r²SCAN+rVV10": 16.1, "r²SCAN": 16.5, "PBEsol": 16.7, "LDA": 15.8}, {"member": "0%", "r²SCAN+rVV10": 16.4, "r²SCAN": 16.8, "PBEsol": 17.1, "LDA": 16.1}, {"member": "1%", "r²SCAN+rVV10": 16.8, "r²SCAN": 17.3, "PBEsol": 17.5, "LDA": 16.4}], "agreement": {"margin": 0.2, "all methods": {"on_each_member's_sign": {"agree": 5, "disagree": 0}, "on_each_pair's_order": {"agree": 7, "disagree": 0, "too_close_to_tell": 3}}, "r²SCAN against r²SCAN+rVV10": {"on_each_member's_sign": {"agree": 5, "disagree": 0}, "on_each_pair's_order": {"agree": 7, "disagree": 0, "too_close_to_tell": 3}, "mean_difference": 0.34, "mean_absolute_difference_as_percent_of_the_mean_size": 2.1, "mean_absolute_difference_in_changes_between_members_as_percent_of_their_mean_size": 36.4}, "PBEsol against r²SCAN+rVV10": {"on_each_member's_sign": {"agree": 5, "disagree": 0}, "on_each_pair's_order": {"agree": 7, "disagree": 0, "too_close_to_tell": 3}, "mean_difference": 0.6, "mean_absolute_difference_as_percent_of_the_mean_size": 3.7, "mean_absolute_difference_in_changes_between_members_as_percent_of_their_mean_size": 27.3}, "LDA against r²SCAN+rVV10": {"on_each_member's_sign": {"agree": 5, "disagree": 0}, "on_each_pair's_order": {"agree": 7, "disagree": 0, "too_close_to_tell": 3}, "mean_difference": -0.3, "mean_absolute_difference_as_percent_of_the_mean_size": 1.8, "mean_absolute_difference_in_changes_between_members_as_percent_of_their_mean_size": 18.2}}}, {"quantity": "the tetragonal phase's static permittivity normal to the film, with its fourfold axis in the film's plane", "methods_and_checks": ["DFT, for one domain at 0 K, from structures that the learned potential PET-MAD proposed. Each functional has its own relaxations. Against measurements, the static permittivity of stress-free cells in r²SCAN+rVV10 had errors of −31 to +145% (8 values) in HfO2 and its alloys and −11 to +27% (6 values) in ZrO2 and its alloys."], "members": [{"member": "-2%", "r²SCAN+rVV10": 47.5, "r²SCAN": 53.7, "PBEsol": 51.4, "LDA": 41.8}, {"member": "-1%", "r²SCAN+rVV10": 53.9, "r²SCAN": 61.9, "PBEsol": 59.1, "LDA": 46.8}, {"member": "0%", "r²SCAN+rVV10": 63.0, "r²SCAN": 74.9, "PBEsol": 70.8, "LDA": 53.4}, {"member": "1%", "r²SCAN+rVV10": 79.7, "PBEsol": 116.9, "LDA": 63.3}], "agreement": {"margin": 0.6, "all methods": {"on_each_member's_sign": {"agree": 4, "disagree": 0}, "on_each_pair's_order": {"agree": 6, "disagree": 0}}, "PBEsol against r²SCAN+rVV10": {"on_each_member's_sign": {"agree": 4, "disagree": 0}, "on_each_pair's_order": {"agree": 6, "disagree": 0}, "mean_difference": 13.5, "mean_absolute_difference_as_percent_of_the_mean_size": 22.2, "mean_absolute_difference_in_changes_between_members_as_percent_of_their_mean_size": 97.0}, "LDA against r²SCAN+rVV10": {"on_each_member's_sign": {"agree": 4, "disagree": 0}, "on_each_pair's_order": {"agree": 6, "disagree": 0}, "mean_difference": -9.7, "mean_absolute_difference_as_percent_of_the_mean_size": 15.9, "mean_absolute_difference_in_changes_between_members_as_percent_of_their_mean_size": 32.7}, "r²SCAN against r²SCAN+rVV10": {"on_each_member's_sign": {"agree": 3, "disagree": 0}, "on_each_pair's_order": {"agree": 3, "disagree": 0}, "mean_difference": 8.7, "mean_absolute_difference_as_percent_of_the_mean_size": 15.9, "mean_absolute_difference_in_changes_between_members_as_percent_of_their_mean_size": 36.8}}}, {"quantity": "the monoclinic phase's static permittivity normal to the film, with its long axis (when stress-free) in the film's plane and its twofold axis in the film's plane", "methods_and_checks": ["DFT, for one domain at 0 K, from structures that the learned potential PET-MAD proposed. Each functional has its own relaxations. Against measurements, the static permittivity of stress-free cells in r²SCAN+rVV10 had errors of −31 to +145% (8 values) in HfO2 and its alloys and −11 to +27% (6 values) in ZrO2 and its alloys."], "members": [{"member": "2%", "r²SCAN+rVV10": 21.4, "r²SCAN": 21.9, "PBEsol": 22.5, "LDA": 21.2}, {"member": "3%", "r²SCAN+rVV10": 21.4, "r²SCAN": 21.9, "PBEsol": 22.5, "LDA": 21.2}], "agreement": {"margin": 0.2, "all methods": {"on_each_member's_sign": {"agree": 2, "disagree": 0}, "on_each_pair's_order": {"agree": 0, "disagree": 0, "too_close_to_tell": 1}}, "r²SCAN against r²SCAN+rVV10": {"on_each_member's_sign": {"agree": 2, "disagree": 0}, "on_each_pair's_order": {"agree": 0, "disagree": 0, "too_close_to_tell": 1}, "mean_difference": 0.5, "mean_absolute_difference_as_percent_of_the_mean_size": 2.3, "mean_absolute_difference_in_changes_between_members_as_percent_of_their_mean_size": null}, "PBEsol against r²SCAN+rVV10": {"on_each_member's_sign": {"agree": 2, "disagree": 0}, "on_each_pair's_order": {"agree": 0, "disagree": 0, "too_close_to_tell": 1}, "mean_difference": 1.1, "mean_absolute_difference_as_percent_of_the_mean_size": 5.1, "mean_absolute_difference_in_changes_between_members_as_percent_of_their_mean_size": null}, "LDA against r²SCAN+rVV10": {"on_each_member's_sign": {"agree": 2, "disagree": 0}, "on_each_pair's_order": {"agree": 0, "disagree": 0, "too_close_to_tell": 1}, "mean_difference": -0.2, "mean_absolute_difference_as_percent_of_the_mean_size": 0.9, "mean_absolute_difference_in_changes_between_members_as_percent_of_their_mean_size": null}}}]}